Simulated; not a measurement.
{"formula": "LaMgInSe3", "space_group": "Cmcm", "property": "band gap under pressure", "method": {"name": "r²SCAN+rVV10, from cells of slightly less and more volume with the shape and atoms relaxed, at 0 K", "program": "dft", "known_error": "In our tests of r²SCAN on nine mostly stiff crystals without moments, the gap's dE/d ln V was on average 1.0 eV from the measured one and its dE/dP 7 meV per GPa, though a soft crystal's error per GPa can be many times that."}, "notes": ["The remaining notes are on the crystal's structure and ground state.", "The gap in r²SCAN+rVV10 is typically 20 to 30% too narrow, by our tests."], "caution": "Some of these results are doubtful; see the notes after them.", "structure": {"cell": {"a": 4.379, "b": 13.815, "c": 11.713}, "sites": [["La", "4a", 0, 0, 0], ["Mg", "4c", 0, 0.4617, 0.25], ["In", "4c", 0, 0.751, 0.25], ["Se", "4c", 0, 0.0669, 0.25], ["Se", "8f", 0, 0.3632, 0.068]], "relaxed_in": "r²SCAN+rVV10", "starting_structure": "a calculated one from the Open Quantum Materials Database"}, "values": {"gap_slope_with_pressure_meV_per_GPa": -172, "gap_slope_with_log_volume_eV": 4.09, "least_direct_gap_slope_with_log_volume_eV": 2.53, "hydrostatic_bulk_modulus_GPa": 23.9}, "ground_state": {"method": "r²SCAN+rVV10", "program": "dft", "energy_above_hull_meV_per_atom": 161, "band_gap_eV": 1.92, "magnetic_order": "none"}, "notes_on_the_results": {"notes": ["With 2% less and more volume (steps of 0.02 in ln V), and the shape and atoms relaxed, the pressure changes by +0.51 and −0.45 GPa, which is a bulk modulus of 23.9 GPa. Each 1% of volume changes a by 0.09%, b by 0.72% and c by 0.20%.", "The r²SCAN+rVV10 gap changes by −82 meV when squeezed and by +82 meV when stretched, so dE/d ln V is 4.09 eV and dE/dP is −171.5 meV per GPa.", "The least direct gap changes by −50 meV when squeezed and by +51 meV when stretched, so its dE/d ln V is 2.53 eV and its dE/dP is −105.8 meV per GPa.", "In this method a strain lowers the structure's energy, so it is mechanically unstable, and these results are for it with its symmetry kept."]}, "run_times": {"this_property": ["r²SCAN+rVV10 relaxation in a fixed cell, 6 runs (12 atoms, 108 k-points): from 8 s (3 steps) to 36 s (4 steps) on 16 vCPUs, summing to 2.0 min.", "r²SCAN+rVV10 single point with band energies, 3 runs (12 atoms, 24 k-points, bands at 55 k-points): 7 to 20 s each on 16 vCPUs, summing to 34 s.", "Together these used 42 vCPU-minutes."]}}